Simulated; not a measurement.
{"title": "CH₃* + H* → CH₄(g), at the two atoms of one dimer (Si–CH₃ and Si–H) on otherwise H-covered Si(001)-2×1", "sort": "recombinative desorption", "process": "epitaxy on Si from the vapour, or its doping, pretreatment or contamination", "equation": "CH₃* + H* → CH₄(g)", "surface": "H-covered Si(001)-2×1: rows of dimers, eight to a cell. Each dangling bond bears H, except at the reacting site. The site is the two atoms of one dimer (Si and Si), of which the first bears CH₃ and the second H. In the equation, * marks a group on the surface.", "series": [{"series": "recombinative desorption, as the reaction changes (crystal: Si; face: (001)-2×1; cover of the other sites: H; site: the two atoms of one dimer)", "what_changes": "the reaction", "here": "CH₃* + H* → CH₄(g), at the two atoms of one dimer (Si–CH₃ and Si–H)"}, {"series": "recombinative desorption, as the cover of the other sites changes (reaction: CH₃* + H* → CH₄(g); crystal: Si; face: (001)-2×1; at the two atoms of one dimer (Si–CH₃ and Si–H))", "what_changes": "the cover of the other sites", "here": "H"}, {"series": "recombinative desorption, as the crystal changes (reaction: CH₃* + H* → CH₄(g); face: (001)-2×1; cover of the other sites: H; site: the two atoms of one dimer)", "what_changes": "the crystal", "here": "Si, at the two atoms of one dimer (Si–CH₃ and Si–H)"}, {"series": "recombinative desorption, as the face changes (reaction: CH₃* + H* → CH₄(g); crystal: Si; cover of the other sites: H)", "what_changes": "the face", "here": "(001)-2×1, at the two atoms of one dimer (Si–CH₃ and Si–H)"}, {"series": "recombinative desorption, as the site changes (reaction: CH₃* + H* → CH₄(g); crystal: Si; face: (001)-2×1; cover of the other sites: H)", "what_changes": "the site", "here": "at the two atoms of one dimer (Si–CH₃ and Si–H)"}, {"series": "recombinative desorption, as the site's atoms change (reaction: CH₃* + H* → CH₄(g); crystal: Si; face: (001)-2×1; cover of the other sites: H; site: the two atoms of one dimer)", "what_changes": "the site's atoms", "here": "at the two atoms of one dimer (Si–CH₃ and Si–H)"}], "method": {"slab": "The slab has 7 atomic layers, and was built at the bulk's r²SCAN+rVV10 lattice constants. Its lowest two layers are held, as is the underside's ending of H. The top's reconstruction and cover were chosen, and weren't tested against others. For this record DFT relaxed all but the 64 held atoms of the slab's 163 (Si₁₁₂CH₅₀), in a periodic cell of 15.37 by 15.37 Å at 90° (2.36 nm²) that is 25 Å high.", "dft": "Plane-wave PAW DFT in our DFT code, with a cutoff of 510 eV (around which the plane waves fade out), the single k-point (0.25, 0.25), Gaussian smearing of 0.02 eV and a dipole correction. Each gas is one molecule in a box, at the same cutoff. Structures were converged on r²SCAN+rVV10's own forces, to 0.03 eV/Å unless a doubt says otherwise, by our optimiser, in which a learned potential only chooses the next point. Each energy is then a single point with a search for lower electronic states, magnetic ones included. The values in HSE06-D3(BJ), rev-vdW-DF2 and RPBE are such single points on r²SCAN+rVV10's structures, and not those methods' own minima or saddles. RPBE has no dispersion term, so can put a state that dispersion binds, as it does a large adsorbed molecule, far too high.", "search": "Paths were searched with the potential PET-MAD (PET-MAD-S 1.6, learned from r²SCAN without spin), with D3(BJ) added. From 2 choices of reacting atoms it relaxed 95 poses with the bonds half made, tried to climb from 2 of them to saddles, and drove the bonds from 10 other starts, and found 12 paths, repeats included. One of the lowest paths was then tried in DFT. Each saddle has a negative curvature in DFT, and was followed down on both sides. A lower path, or another reaction altogether, may exist.", "clusters": "A value “on a cluster” is the slab's in HSE06-D3(BJ), plus the named method's less HSE06-D3(BJ)'s on CH16Si9, which is cut from each structure around the reacting atoms, with H on its 12 cut bonds. A gas is its own cluster. Those runs are our DFT code's, all-electron and scalar-relativistic, with the functionals in x2c-TZVPPall with added diffuse functions, and with no counterpoise correction. CCSD(T) is on restricted Hartree–Fock orbitals, with a frozen core and frozen natural orbitals, in x2c-TZVPPall, and MP2 adds the step to x2c-QZVPPall with diffuse functions, without extrapolating. Whatever the cluster leaves out, such as most of a molecule's binding by dispersion, stays the hybrid's. As a test of the cut, the change from r²SCAN+rVV10 to HSE06-D3(BJ) in the barrier differs by 0.02 eV between cluster and slab, or 1% of that value.", "zero_point_terms": "They are harmonic, from the vibrations of 11 atoms at and around the reacting bonds, with all the others held. Each is for r²SCAN+rVV10's own states, and needn't suit a method whose value is between others."}, "known_errors": ["This sort of step missed our check against measurements. Against 6 measured barriers to the desorption of H₂ from Si, Ge and diamond, and of HCl and HBr from Ge, with zero-point terms added and the lowest of our mechanisms for each, r²SCAN+rVV10 was off by 0.33 eV on average (15% of their mean size), and too high in 4. On the same structures the error was 0.34 eV (15%) in HSE06-D3(BJ), 0.43 eV (19%) in rev-vdW-DF2, 0.49 eV (21%) in RPBE. Of 8 differences over 0.3 eV between those cases, r²SCAN+rVV10 had the right sign in 8, and was off by 0.63 eV (39%) on average. Most of the references rest on desorption peaks with an assumed prefactor, and are uncertain by about 15%. The largest misses, on diamond, are each for one mechanism. ", "In 94 random steps of this kind, a second search with two to four times the tries found a path more than 0.1 eV lower, or one with no barrier, in 6, where barriers averaged 1.0 eV. Six slower ones hadn't ended, and neither search can find a mechanism that wasn't among its routes.", "On our structures, mostly of non-metals, VASP's single points repeated 133 of r²SCAN+rVV10's barriers to 0.008 eV on average (1% of their mean size), and 159 reaction energies to 0.012 eV (1%). A finer k-mesh moved such values by under 0.01 eV on average (under 1%), and by 0.17 eV at most.", "Energies are electronic ones, extrapolated to no smearing, with no zero-point, thermal or entropy terms and no spin–orbit coupling. They hold for this slab and coverage, and the slab's size wasn't varied for this case."], "reacting_bonds": {"site_and_mechanism": "the two groups join and leave", "bonds_to_form": ["C160–H159"], "bonds_to_break": ["Si11–C160", "Si12–H159"], "pairs_that_the_search_drew_together": ["Si11–H159"]}, "outcome": "One saddle was found on the path.", "values": [{"quantity": "barrier", "definition": "The energy of the saddle less that of the surface before the step.", "eV": {"r²SCAN+rVV10": 2.91, "CCSD(T) on a cluster": 3.15, "HSE06-D3(BJ)": 2.9, "rev-vdW-DF2": 2.76, "RPBE": 2.78, "ωB97M-V on a cluster": 3.16}, "agreement": "The slab's 3 methods with dispersion span 0.15 eV, or 5% of r²SCAN+rVV10's value.", "zero_point_term_to_add_eV": {"r²SCAN+rVV10": -0.09}}, {"quantity": "reverse barrier", "definition": "The energy of the saddle less that of the path's end.", "eV": {"r²SCAN+rVV10": 1.07, "CCSD(T) on a cluster": 1.34, "HSE06-D3(BJ)": 1.12, "rev-vdW-DF2": 1.13, "RPBE": 1.24, "ωB97M-V on a cluster": 1.28}, "agreement": "The slab's 3 methods with dispersion span 0.06 eV, or 6% of r²SCAN+rVV10's value.", "zero_point_term_to_add_eV": {"r²SCAN+rVV10": -0.12}}, {"quantity": "reaction energy", "definition": "The energy of the products apart less that of the surface before the step. It's negative where the step releases energy. The surface after is the lowest of 3 relaxed forms.", "eV": {"r²SCAN+rVV10": 2.0, "CCSD(T) on a cluster": 1.96, "HSE06-D3(BJ)": 1.98, "rev-vdW-DF2": 1.78, "RPBE": 1.46, "ωB97M-V on a cluster": 2.08}, "agreement": "The slab's 3 methods with dispersion agree on the sign, and span 0.22 eV, or 11% of r²SCAN+rVV10's value. RPBE, without dispersion, has the same sign as r²SCAN+rVV10.", "zero_point_term_to_add_eV": {"r²SCAN+rVV10": -0.01}}, {"quantity": "reaction energy before anything leaves", "definition": "The energy of the path's end less that of the surface before the step.", "eV": {"r²SCAN+rVV10": 1.85, "CCSD(T) on a cluster": 1.81, "HSE06-D3(BJ)": 1.78, "rev-vdW-DF2": 1.63, "RPBE": 1.54, "ωB97M-V on a cluster": 1.88}, "agreement": "The slab's 3 methods with dispersion agree on the sign, and span 0.22 eV, or 12% of r²SCAN+rVV10's value. RPBE, without dispersion, has the same sign as r²SCAN+rVV10.", "zero_point_term_to_add_eV": {"r²SCAN+rVV10": 0.03}}, {"quantity": "desorption energy of what leaves", "definition": "The energy of the products apart less that of the path's end. It includes the surface's relaxation afterwards, and no barrier to it was searched for.", "eV": {"r²SCAN+rVV10": 0.15, "CCSD(T) on a cluster": 0.16, "HSE06-D3(BJ)": 0.2, "rev-vdW-DF2": 0.16, "RPBE": -0.09, "ωB97M-V on a cluster": 0.2}, "agreement": "The slab's 3 methods with dispersion agree on the sign, and span 0.05 eV, or 33% of r²SCAN+rVV10's value. RPBE, without dispersion, has the opposite sign to r²SCAN+rVV10.", "zero_point_term_to_add_eV": {"r²SCAN+rVV10": -0.03}}], "rate_constants": {"about": "log₁₀ of rates in s⁻¹ over one saddle at one site, by harmonic transition-state theory. Each takes its method's energies, and r²SCAN+rVV10's quantum vibrations of the atoms that the zero-point terms cover, with those under 50 cm⁻¹ raised to that. The spread is that of the methods with dispersion. It isn't the whole error, since tunnelling, other paths, anharmonic motion and the other atoms' entropy are left out. None is given where a barrier is too low for the theory, or from a molecule that the method binds by under 3kT. They haven't been checked against measurements, and aren't rates of growth or etching.", "tables": [{"of": "From the surface before the step over the saddle.", "rates": [{"celsius": 400, "log10_per_second": {"r²SCAN+rVV10": -7.9, "CCSD(T) on a cluster": -9.6, "HSE06-D3(BJ)": -7.7, "rev-vdW-DF2": -6.7, "RPBE": -6.9, "ωB97M-V on a cluster": -9.7}, "spread_in_decades": 3.0}, {"celsius": 600, "log10_per_second": {"r²SCAN+rVV10": -3.0, "CCSD(T) on a cluster": -4.3, "HSE06-D3(BJ)": -2.8, "rev-vdW-DF2": -2.0, "RPBE": -2.2, "ωB97M-V on a cluster": -4.4}, "spread_in_decades": 2.4}, {"celsius": 800, "log10_per_second": {"r²SCAN+rVV10": 0.1, "CCSD(T) on a cluster": -1.0, "HSE06-D3(BJ)": 0.2, "rev-vdW-DF2": 0.9, "RPBE": 0.8, "ωB97M-V on a cluster": -1.0}, "spread_in_decades": 1.9}, {"celsius": 1000, "log10_per_second": {"r²SCAN+rVV10": 2.3, "CCSD(T) on a cluster": 1.3, "HSE06-D3(BJ)": 2.3, "rev-vdW-DF2": 2.9, "RPBE": 2.8, "ωB97M-V on a cluster": 1.3}, "spread_in_decades": 1.6}]}]}, "notes": ["HSE06-D3(BJ)'s values, and those on a cluster that build on them, are less sure, since the program warned of the path's end and the surface after the step (dispersion reference change)."], "states": {"about": "All of these are r²SCAN+rVV10's, unless a key names another method. An atom's number is its place in the cell, and a bonded neighbour is any atom within about 1.3 times the sum of the covalent radii, which at a saddle can be a mere contact. Energies count from the surface before the step, with any arriving gas far away. An imaginary wavenumber is from DFT's curvature along a direction that the optimiser's model gave, so its size is a lower limit. Stiff vibrations are the harmonic ones above 1300 cm⁻¹, of the atoms around the reacting bonds alone. Bader's charges are left out where their basins were doubtful, and on a slab with covalent bonds between like atoms, where their signs can mislead. Löwdin's are on another scale, and are too positive by the electrons that their orbitals miss, as their mean shows. A slab's gap and edges are those of the whole thin slab at its k-points, surface states and underside included, so they aren't the material's own. Those points omit Γ, so they can overstate even the slab's gap, and serve only to compare states. Where a molecule has no bound empty level, its LUMO is a state of its box. The dipole is the whole cell's, and is positive where its positive end is on top.", "in_order": [{"state": "the surface before the step", "is": "a minimum", "energy_eV": 0.0, "lengths_Å": {"C160–H159": 3.67, "Si11–C160": 1.89, "Si12–H159": 1.5, "Si11–H159": 3.25}, "stiff_vibrations_per_cm": [1447, 1448, 2145, 3020, 3103, 3108], "bonded_neighbours_Å": {"Si11": "C160 1.89, Si23 2.36, Si27 2.36, Si12 2.41", "Si12": "H159 1.50, Si28 2.36, Si24 2.36, Si11 2.41", "H159": "Si12 1.50", "C160": "H162 1.09, H163 1.09, H161 1.09, Si11 1.89"}, "loewdin_charges_e": {"Si11": 0.37, "Si12": 0.13, "H159": -0.05, "C160": -0.72, "mean of all atoms": 0.04}, "gap_eV": {"r²SCAN+rVV10": 1.97, "HSE06-D3(BJ)": 2.43}, "band_edges_from_the_vacuum_eV": {"r²SCAN+rVV10": {"highest_filled": -5.29, "lowest_empty": -3.32}, "HSE06-D3(BJ)": {"highest_filled": -5.54, "lowest_empty": -3.11}}, "dipole_e_Å": 0.32}, {"state": "the path's start", "is": "a minimum", "energy_eV": 0.0, "lengths_Å": {"C160–H159": 3.66, "Si11–C160": 1.89, "Si12–H159": 1.5, "Si11–H159": 3.25}}, {"state": "the saddle", "is": "a saddle", "energy_eV": 2.91, "lengths_Å": {"C160–H159": 1.38, "Si11–C160": 2.13, "Si12–H159": 2.0, "Si11–H159": 1.72}, "angles_deg": {"Si11–C160–H159": 54, "Si12–H159–C160": 166}, "imaginary_wavenumber_per_cm": 1220, "stiff_vibrations_per_cm": [1429, 1458, 1486, 2992, 3079, 3140], "bonded_neighbours_Å": {"Si11": "H159 1.72, C160 2.13, Si23 2.34, Si27 2.34, Si12 2.40", "Si12": "Si28 2.37, Si24 2.37, Si11 2.40", "H159": "C160 1.38, Si11 1.72", "C160": "H163 1.09, H162 1.09, H161 1.10, H159 1.38, Si11 2.13"}, "loewdin_charges_e": {"Si11": 0.37, "Si12": -0.23, "H159": 0.2, "C160": -0.67, "mean of all atoms": 0.04}, "gap_eV": {"r²SCAN+rVV10": 1.67, "HSE06-D3(BJ)": 2.07}, "dipole_e_Å": 0.41}, {"state": "the path's end", "is": "a minimum", "energy_eV": 1.85, "lengths_Å": {"C160–H159": 1.09, "Si11–C160": 3.49, "Si12–H159": 3.81, "Si11–H159": 2.92}, "bonded_neighbours_Å": {"Si11": "Si12 2.31, Si23 2.33, Si27 2.33", "Si12": "Si11 2.31, Si24 2.38, Si28 2.38", "H159": "C160 1.09", "C160": "H162 1.09, H163 1.09, H161 1.09, H159 1.09"}, "loewdin_charges_e": {"Si11": 0.24, "Si12": -0.15, "H159": 0.2, "C160": -0.64, "mean of all atoms": 0.04}, "gap_eV": {"r²SCAN+rVV10": 1.24, "HSE06-D3(BJ)": 1.63}, "dipole_e_Å": 0.19}, {"state": "the surface after the step", "is": "a minimum", "bonded_neighbours_Å": {"Si11": "Si12 2.30, Si23 2.33, Si27 2.33", "Si12": "Si11 2.30, Si28 2.38, Si24 2.38"}, "loewdin_charges_e": {"Si11": 0.22, "Si12": -0.14, "mean of all atoms": 0.04}, "gap_eV": {"r²SCAN+rVV10": 1.17, "HSE06-D3(BJ)": 1.56}, "band_edges_from_the_vacuum_eV": {"r²SCAN+rVV10": {"highest_filled": -5.14, "lowest_empty": -3.97}, "HSE06-D3(BJ)": {"highest_filled": -5.33, "lowest_empty": -3.77}}, "dipole_e_Å": 0.14}, {"state": "the leaving gas", "is": "a molecule of CH₄", "lengths_Å": {"C160–H159": 1.09}, "bonded_neighbours_Å": {"H159": "C160 1.09", "C160": "H162 1.09, H159 1.09, H163 1.09, H161 1.09"}, "loewdin_charges_e": {"H159": 0.21, "C160": -0.65, "mean of all atoms": 0.04}, "homo_lumo_gap_eV": {"r²SCAN+rVV10": 9.74, "HSE06-D3(BJ)": 10.18}}]}, "structures": {"about": "Positions in Å of the reacting groups and the atoms that hold them, with the vacuum along +z. The slab is periodic in its plane, so two bonded atoms may be printed a cell apart. The minima and saddles are r²SCAN+rVV10's.", "the path's start": "Si11 8.39 7.69 15.02; Si12 10.80 7.69 14.98; Si23 7.80 5.78 13.77; Si24 11.42 5.77 13.77; Si27 7.80 9.60 13.77; Si28 11.42 9.61 13.77; H159 11.34 7.69 16.38; C160 7.71 7.69 16.78; H161 6.61 7.68 16.77; H162 8.05 6.80 17.32; H163 8.04 8.57 17.32", "the saddle": "Si11 8.58 7.69 14.74; Si12 10.94 7.69 15.17; Si23 7.80 5.72 13.74; Si24 11.41 5.81 13.80; Si27 7.80 9.66 13.74; Si28 11.41 9.56 13.80; H159 9.30 7.69 16.30; C160 8.00 7.69 16.79; H161 6.96 7.67 16.46; H162 8.17 6.80 17.40; H163 8.15 8.60 17.37", "the path's end": "Si11 8.76 7.69 14.53; Si12 10.97 7.69 15.20; Si23 7.79 5.72 13.76; Si24 11.41 5.82 13.80; Si27 7.79 9.66 13.76; Si28 11.41 9.56 13.80; H159 7.77 7.67 17.28; C160 6.68 7.68 17.34; H161 6.25 7.66 16.34; H162 6.35 6.81 17.89; H163 6.36 8.59 17.84"}, "run_times": ["relaxations with the learned potential PET-MAD and D3(BJ) (163 atoms): 26 s on 8 vCPUs (AMD EPYC).", "search for the step's paths with the learned potential PET-MAD and D3(BJ) (163 atoms): 3,262 s on 16 vCPUs (AMD EPYC).", "r²SCAN+rVV10 relaxation in our DFT code, with the learned potential PET-MAD choosing the steps, 4 runs (158 to 163 atoms): 58 to 81 s each on 16 vCPUs (AMD EPYC).", "r²SCAN+rVV10 single point in our DFT code, with a search for lower electronic states, 8 runs (158 to 163 atoms): 117 to 340 s each on 16 vCPUs (AMD EPYC).", "r²SCAN+rVV10 search for saddles and their ends in our DFT code, with the learned potential PET-MAD choosing the steps (163 atoms): 1,484 s on 16 vCPUs (AMD EPYC).", "r²SCAN+rVV10 relaxation of a molecule in our DFT code, with the learned potential PET-MAD choosing the steps (5 atoms): 65 s on 8 vCPUs (Intel Xeon).", "r²SCAN+rVV10 single point of a molecule in our DFT code, with a search for lower electronic states (5 atoms): 32 s on 8 vCPUs (AMD EPYC).", "rev-vdW-DF2 single point of a molecule in our DFT code, with a search for lower electronic states (5 atoms): 21 s on 8 vCPUs (AMD EPYC).", "RPBE single point of a molecule in our DFT code, with a search for lower electronic states (5 atoms): 35 s on 8 vCPUs (Intel Xeon).", "HSE06-D3(BJ) single point of a molecule in our DFT code, with a search for lower electronic states (5 atoms): 48 s on 8 vCPUs (Intel Xeon).", "rev-vdW-DF2 single point in our DFT code, with a search for lower electronic states (163 atoms): 139 s on 16 vCPUs (AMD EPYC).", "RPBE single point in our DFT code, with a search for lower electronic states (163 atoms): 127 s on 16 vCPUs (AMD EPYC).", "HSE06-D3(BJ) single point in our DFT code, with a search for lower electronic states (163 atoms): 26 s on one H200.", "rev-vdW-DF2 single points on 3 structures in our DFT code, with a search for lower electronic states (163 atoms): 338 s on 16 vCPUs (AMD EPYC).", "RPBE single points on 3 structures in our DFT code, with a search for lower electronic states (163 atoms): 299 s on 16 vCPUs (AMD EPYC).", "HSE06-D3(BJ) single points on 3 structures in our DFT code, with a search for lower electronic states (163 atoms): 91 s on one H200.", "r²SCAN+rVV10 force constants by finite differences in our DFT code, 4 runs (158 to 163 atoms): 427 to 1,358 s each on 16 vCPUs (AMD EPYC).", "r²SCAN+rVV10 force constants by finite differences in our DFT code (5 atoms): 98 s on 8 vCPUs (AMD EPYC).", "single points of a molecule or a capped cluster in HSE06-D3(BJ), ωB97M-V, r²SCAN+rVV10, in a triple-zeta basis, in our DFT code, 5 runs (5 to 26 atoms): 13 to 136 s each on 8 vCPUs (AMD EPYC, Intel Xeon).", "CCSD(T) of a molecule or a capped cluster in a triple-zeta basis, with MP2 in a quadruple-zeta one, in our DFT code, 4 runs (21 to 26 atoms): 70 to 290 s each on 32 vCPUs (AMD EPYC).", "CCSD(T) of a molecule or a capped cluster in a triple-zeta basis, with MP2 in a quadruple-zeta one, in our DFT code (5 atoms): 21 s on 8 vCPUs (Intel Xeon)."]}